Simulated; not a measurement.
{"formula": "FeNi2", "space_group": "Cm", "property": "electric field gradients and quadrupole couplings", "method": {"name": "r²SCAN", "program": "our DFT code", "known_error": "In our tests on 74 crystals, none a known magnet or with a U, 83 quadrupole couplings lay typically 10% from the measured ones, but small ones can be far off, and in four salts with nearly degenerate d orbitals Fe's Mössbauer splittings were mostly 1.6 to 3 times too large."}, "notes": ["The gradients are for atoms at rest. Vzz is the tensor's principal value of largest size. A coupling is the size of eQVzz/h, for the isotope's tabulated quadrupole moment Q (Stone, IAEA, INDC(NDS)-0833, 2021). A site's number counts its element's sites in the structure's order.", "The gradient at Ni1, Ni2, Ni3 and Ni4 is less sure than the known error says. In our repeats of gradients over 0.3 × 10²¹ V/m² that passed our other checks, our DFT code's and VASP's sizes differed by over a quarter at 17 of 48 sites of Ni and 12 of 44 of Ir, against 4% of all others.", "The gradients are those of the magnetic state, whose order, uneven filling of the orbitals or slight distortion can give a site a gradient or an asymmetry that the structure's symmetry forbids. Where it makes a site's atoms differ, the largest is given. An NQR line leaves out the hyperfine field of that order, which would split it.", "The remaining notes are on the crystal's structure and ground state.", "r²SCAN puts the magnetic metals Cr, Fe and Co too low in energy beside many of their compounds, so one that has been made can seem unstable, most of all where that element is among its competing phases.", "r²SCAN can give a metal moments that are too large, or that the real one lacks, and can choose the wrong order."], "caution": "Some of these results are doubtful; see the notes after them.", "structure": {"cell": {"a": 9.204, "b": 2.528, "c": 5.884, "beta": 105.88}, "sites": [["Fe", "2a", 0, 0, 0], ["Fe", "2a", 0.3295, 0, 0.6635], ["Ni", "2a", 0.0487, 0, 0.6022], ["Ni", "2a", 0.3825, 0, 0.2698], ["Ni", "2a", 0.6633, 0, 0.332], ["Ni", "2a", 0.7191, 0, 0.9377]], "relaxed_in": "r²SCAN", "starting_structure": "a calculated one from the Alexandria database"}, "values": {"sites": {"Fe1": {"Vzz_1e21_V_per_m2": -2.03, "asymmetry": 0.42}, "Fe2": {"Vzz_1e21_V_per_m2": 1.25, "asymmetry": 0.55}, "Ni1": {"Vzz_1e21_V_per_m2": 0.81, "asymmetry": 0.23, "Vzz_axis": "at 35° to its shortest bond (to Ni)", "isotope": "61Ni", "quadrupole_coupling_size_MHz": 3.17, "highest_NQR_line_MHz": 1.6}, "Ni2": {"Vzz_1e21_V_per_m2": -1.4, "asymmetry": 0.65, "Vzz_axis": "towards a neighbouring Fe", "isotope": "61Ni", "quadrupole_coupling_size_MHz": 5.47, "highest_NQR_line_MHz": 2.92}, "Ni3": {"Vzz_1e21_V_per_m2": -0.57, "asymmetry": 0.61, "Vzz_axis": "at 89° to its shortest bond (to Fe)", "isotope": "61Ni", "quadrupole_coupling_size_MHz": 2.24, "highest_NQR_line_MHz": 1.19}, "Ni4": {"Vzz_1e21_V_per_m2": -1.66, "asymmetry": 0.58, "Vzz_axis": "at 48° to its shortest bond (to Ni)", "isotope": "61Ni", "quadrupole_coupling_size_MHz": 6.51, "highest_NQR_line_MHz": 3.43}}}, "ground_state": {"method": "r²SCAN", "program": "our DFT code", "energy_above_hull_meV_per_atom": 92, "magnetic_order": "ferromagnetic"}, "notes_on_the_results": {"notes": ["At Ni3, a coarser mesh of k-points changes the gradient by 6%.", "By Löwdin's projections, Ni1's d orbitals hold 8.81 electrons, and dxy + dx²−y² − (dxz + dyz)/2 − dz² is +0.02, with z along the axis of Vzz; Ni2's d orbitals hold 8.82 electrons, and dxy + dx²−y² − (dxz + dyz)/2 − dz² is −0.04, with z along the axis of Vzz; Ni4's d orbitals hold 8.82 electrons, and dxy + dx²−y² − (dxz + dyz)/2 − dz² is −0.05, with z along the axis of Vzz. These counts move charge from anions to cations, so they compare only between sites with like neighbours, and to about 0.03 electron. A positive imbalance makes Vzz more positive, but uneven p orbitals, which aren't counted, often outweigh it.", "At Fe1 and Fe2, a coarser mesh of k-points may change the gradient by up to a quarter, or by 0.04 × 10²¹ V/m² where it is small.", "The remaining notes are on the crystal's structure and ground state.", "Another structure of this formula, one from Alexandria in space group I4_1/amd, lies 76 meV per atom below the crystal."]}, "run_times": {"this_property": ["Our DFT code, r²SCAN single point with electric field gradients, 2 runs (6 atoms, spin-polarised): 4.8 min (3,240 k-points) and 9.5 min (7,056 k-points) on 16 vCPUs (Intel Xeon).", "Our DFT code, r²SCAN single point (6 atoms, 1,536 k-points, spin-polarised): 2.6 min on 16 vCPUs (Intel Xeon).", "Together these used 4.5 vCPU-hours."]}}